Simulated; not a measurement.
{"film": "amorphous InGaZnO₄ (cooled at 3 K/ps)", "defect": "an oxygen vacancy", "method": "Plane-wave PAW DFT in VASP 6.6.1, with the potentials In_d, Ga_d_GW, Zn, O and H, at 450 eV, in a periodic amorphous cell of about 72 metal atoms, made self-consistent at the one k-point (¼, ¼, ¼). Each run begins with a rough one in PBEsol, which in a charged cell gives a BRMIX warning, as it starts from neutral atoms. Every run is a single point at a structure that r²SCAN relaxed in our DFT code, in a cell that a learned potential had quenched. A defect's structure is a minimum from a search about one site. It needn't be the lowest there, nor its charge the stable one. The cell has one defect for about 100 O, and a uniform background cancels any charge. Its O are matched to the perfect film's by the least movement, which also names any vacant site, and a distance from the defect is from the nearest of that site and its H. The O K edge is the absorption of X-rays by one O's 1s electron, in the dipole approximation, as the mean of three polarisations. The cell is made self-consistent, without spin, with a whole 1s electron or half of one taken from that O and from the cell, in the meta-GGA r²SCAN or LAK. With that density held, the empty levels are found at four special k-points. A line's energy is its level, plus the cost in total energy of the whole hole in the same functional, plus one constant for each method, which puts crystalline ZnO's highest peak at 537.6 eV, the median of seven published spectra, which span 1.1 eV. Lines are Gaussians, 1 eV wide at half height, and there are no vibrations or excitations of a second electron. Everything is for 528 to 548 eV. The edge is where the cross-section first reaches 0.25 Mb, the mean energy is weighted by it, and a peak is a maximum that stands out by 3% of the highest. An initial-state shift is the depth of r²SCAN's 1s level with no hole, less the mean in the perfect cell. For that, the levels of the half of the atoms that lie furthest from the defect are aligned with the perfect cell's. The O is the hydroxyl's, or at a vacancy the one within 4 Å whose level the vacancy changes most, up or down. It's compared with the O at the same site of the perfect film. A film's spectrum would be the mean over all its O. The initial-state shifts aren't corrected for the charged defect's periodic images or background. In, Ga and Zn count as bonded to O within 2.65, 2.35 and 2.5 Å, and to H within 2.45, 2.2 and 2.25, and H to O within 1.3.", "film's_making": "The film is modelled by 8 cubic, periodic and stoichiometric cells of 168 atoms, with no surface and no hydrogen of their own. A learned potential cooled each from a melt, at 3 K/ps from 1,900 to 700 K, at no pressure. r²SCAN relaxed the cells to zero pressure, though a cube keeps a shear stress of about 1 GPa, and aged them: it put a vacancy (neutral, and +2) or a proton at each O, or a hydride beside each metal atom, relaxed, undid that and relaxed again, and kept any form that was over 0.04 eV lower with no O–O or metal–metal bond. A wider search can still find lower ones. A sputtered or ALD film isn't made so, and its structure may differ.", "known_errors": "At three sites in r²SCAN with a whole hole, a 3×3×3 mesh in place of the four k-points changed the cross-section by 1% on average, and moved the edge and peaks by at most 0.1 eV, though a faint peak can come or go. No larger cell was tried, and no second code has repeated a spectrum.", "lab_check": "Six measured peaks of crystalline β-Ga₂O₃, In₂O₃ and Mg(OH)₂ were compared with our nearest ones. On the scale that we had fixed beforehand, from the highest peaks of ZnO and MgO, r²SCAN's with a whole hole were 1.0 eV off on average, or 30% of the peaks' spacing, which misses our bar of 15%. That matched different peaks of MgO, so after seeing the spectra we set the scale here on ZnO alone. On it the miss is 0.5 eV (15%) with a whole hole in either functional, which is no fresh test. Half a hole does as well on the oxides, but gives no separate first peak in the hydroxide. The heights weren't checked, and we found no measured spectrum of a film like these or of a defect.", "series": "O K edges: oxygen vacancies in amorphous InGaZnO₄ (cooled at 3 K/ps)", "cell": {"name": "cell 4, site 151", "atoms_with_no_defect": "In24 Ga24 Zn24 O96", "side_Å": 12.76, "film's_density_g/cm³": 5.88}, "charge": "+2", "metals_about_the_vacant_site_in_the_perfect_film": "Ga2Zn", "atoms_within_4_Å_of_the_defect_or_described_below,_by_their_numbers_in_this_cell,_xyz_in_Å": "the vacant site: 0.00 0.00 0.00; O 106: -1.22 0.80 0.45; Ga 26: -0.81 -0.57 1.59; Ga 41: -1.45 0.13 -1.30; O 150: -0.55 -1.37 -1.90; O 96: 0.73 -1.47 1.93; Zn 48: 1.23 1.75 -1.62; O 142: 2.51 0.66 -0.79; O 163: -0.73 1.64 -2.06; O 76: -1.82 -1.93 0.82; Zn 60: -0.52 -2.73 -0.46; O 117: 1.48 -2.57 -0.41; Zn 63: 2.69 -1.20 -1.16; O 102: -0.87 0.04 3.34; O 80: -3.28 0.02 -1.21; O 120: 0.93 3.43 -0.77; In 5: -3.36 1.39 0.69; Ga 34: 1.96 -2.79 1.46; Ga 45: 0.40 -1.57 -3.49; In 1: -1.05 3.65 -0.80", "O": "atom 106", "is": "the most changed O within 4 Å", "neighbours_(and_how_many_O_each_metal_has)": "Ga at 1.82 Å (4 O), Ga at 1.89 Å (4 O), In at 2.24 Å (6 O)", "from_the_defect_Å": 1.53, "in_the_perfect_film": "In at 2.06 Å (6 O), In at 2.09 Å (5 O), In at 2.13 Å (6 O)", "moved_from_there_Å": 1.46, "initial-state_shift_in_r²SCAN_eV": 0.55, "of_which_the_change_from_the_perfect_film_eV": 1.27, "absorption_in_the_perfect_film": {"cross-section_in_Mb_at_every_0.5_eV_from_528_eV": {"r²SCAN, whole hole": "0.00 0.00 0.00 0.00 0.02 0.08 0.18 0.34 0.56 0.77 0.85 0.78 0.64 0.54 0.53 0.59 0.69 0.74 0.79 0.84 0.78 0.71 0.66 0.59 0.51 0.44 0.40 0.42 0.44 0.39 0.35 0.32 0.32 0.33 0.34 0.36 0.37 0.36 0.37 0.37 0.36", "r²SCAN, half a hole": "0.00 0.00 0.00 0.02 0.05 0.11 0.21 0.37 0.59 0.79 0.92 0.86 0.67 0.57 0.58 0.66 0.76 0.77 0.85 0.99 1.03 0.95 0.83 0.75 0.65 0.54 0.54 0.57 0.53 0.46 0.41 0.39 0.38 0.39 0.41 0.41 0.40 0.40 0.40 0.39 0.40", "LAK, whole hole": "0.00 0.00 0.00 0.01 0.03 0.08 0.19 0.34 0.56 0.74 0.82 0.76 0.64 0.56 0.53 0.57 0.67 0.71 0.75 0.80 0.76 0.69 0.62 0.54 0.48 0.42 0.39 0.42 0.44 0.40 0.35 0.33 0.32 0.33 0.34 0.36 0.36 0.36 0.37 0.36 0.36"}, "peaks_in_eV_(and_Mb)": {"r²SCAN, whole hole": "533.0 (0.85), 537.5 (0.84), 541.9 (0.44)", "r²SCAN, half a hole": "533.1 (0.93), 537.9 (1.03), 541.5 (0.57)", "LAK, whole hole": "533.0 (0.82), 537.5 (0.80), 541.9 (0.44)"}, "edge_eV": {"r²SCAN, whole hole": 531.24, "r²SCAN, half a hole": 531.14, "LAK, whole hole": 531.23}, "mean_energy_eV": {"r²SCAN, whole hole": 538.38, "r²SCAN, half a hole": 538.49, "LAK, whole hole": 538.39}}, "absorption_with_the_defect": {"cross-section_in_Mb_at_every_0.5_eV_from_528_eV": {"r²SCAN, whole hole": "0.00 0.00 0.00 0.00 0.00 0.00 0.01 0.05 0.14 0.30 0.59 0.98 1.20 1.19 1.03 0.86 0.75 0.74 0.74 0.69 0.62 0.64 0.67 0.65 0.61 0.53 0.46 0.47 0.46 0.42 0.39 0.35 0.34 0.35 0.36 0.35 0.33 0.34 0.36 0.40 0.41", "r²SCAN, half a hole": "0.00 0.00 0.00 0.00 0.00 0.01 0.03 0.07 0.15 0.27 0.48 0.75 1.04 1.22 1.17 0.99 0.88 0.89 0.93 0.87 0.78 0.80 0.86 0.89 0.80 0.63 0.58 0.61 0.60 0.56 0.48 0.43 0.43 0.44 0.41 0.38 0.38 0.40 0.45 0.46 0.43", "LAK, whole hole": "0.00 0.00 0.00 0.00 0.00 0.00 0.01 0.05 0.14 0.31 0.62 1.01 1.19 1.15 0.99 0.84 0.74 0.68 0.67 0.66 0.59 0.59 0.63 0.63 0.59 0.53 0.46 0.46 0.44 0.40 0.38 0.34 0.33 0.34 0.36 0.34 0.33 0.34 0.36 0.39 0.40"}, "peaks_in_eV_(and_Mb)": {"r²SCAN, whole hole": "534.2 (1.22), 538.9 (0.67)", "r²SCAN, half a hole": "534.6 (1.23), 537.0 (0.93), 539.4 (0.89), 547.3 (0.47)", "LAK, whole hole": "534.1 (1.20), 539.2 (0.64)"}, "edge_eV": {"r²SCAN, whole hole": 532.38, "r²SCAN, half a hole": 532.42, "LAK, whole hole": 532.36}, "mean_energy_eV": {"r²SCAN, whole hole": 538.6, "r²SCAN, half a hole": 538.93, "LAK, whole hole": 538.59}}, "change_from_the_perfect_film_eV": {"edge": {"r²SCAN, whole hole": 1.14, "r²SCAN, half a hole": 1.28, "LAK, whole hole": 1.13}, "mean energy": {"r²SCAN, whole hole": 0.22, "r²SCAN, half a hole": 0.44, "LAK, whole hole": 0.2}}, "run_times": ["r²SCAN ground state, with core levels and field gradients, in VASP, 2 runs (167 to 168 atoms): 603 to 926 s each on 16 vCPUs (AMD EPYC).", "r²SCAN single point with a core hole, and its absorption at that density, in VASP, 2 runs (167 to 168 atoms): 2,128 to 2,762 s each on 16 vCPUs (AMD EPYC).", "r²SCAN single point with half a core hole, and its absorption at that density, in VASP, 2 runs (167 to 168 atoms): 2,295 to 2,396 s each on 16 vCPUs (Intel Xeon).", "LAK single point with a core hole, and its absorption at that density, in VASP, 2 runs (167 to 168 atoms): 2,232 to 2,243 s each on 16 vCPUs (AMD EPYC, Intel Xeon).", "LAK ground state, with core levels and field gradients, in VASP, 2 runs (167 to 168 atoms): 609 to 679 s each on 16 vCPUs (Intel Xeon)."]}